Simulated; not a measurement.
{"formula": "Zr3Ir2CuZnGa2", "space_group": "Amm2", "property": "orbital make-up of the electronic states", "method": {"name": "r²SCAN, with Löwdin's projections of the states", "program": "our DFT code", "known_error": "In our tests on 61 crystals, our DFT code and VASP agreed within 0.05 eV on a centre and 1 point on a share nine times in ten, but another choice of orbitals often changes a share by 10 to 60% of itself, and typically moves a centre by 0.1 eV, or by 0.3 for an early metal's d and 0.7 for a metal's p."}, "notes": ["Our DFT code projects the states on free atoms' orbitals, made orthogonal by Löwdin's method, and our own script averages over energy, so counts and shares are approximate.", "A shell's centre is the mean energy of the middle 80% of its filled states, over all its element's atoms, and its marks are the means around their 10% and 90% points. Its count includes its share of the bonds, so a formally empty shell has one too.", "In our tests against measurement (in arXiv:1505.05245 and arXiv:2007.11150), r²SCAN put the d states of Zn and Cd 1.6 to 3.2 eV too high.", "Energies are from the Fermi level, and states are counted down to −12 eV, or −17 for Zr 4d, Zn 3d, Ga 4s and Ga 4p. A shell may have gaps between its marks, so its centre is a mean and needn't be a level. Weight in a distant band can pull a mark far out, and the centre too.", "Densities of states are of both spins, and are converged to about 5%, except beside narrow peaks and in dips. Those at the Fermi level are averaged over about 0.1 eV, so beside a steep edge they take in its tail.", "The rest of the states lies in shells that aren't named, such as most elements' outer s, or in no orbital, as between the atoms. Most metals' empty p shells aren't projected on, so their neighbours' counts and shares take in part of that weight.", "These states are calculated without spin–orbit coupling, which would split Ir 5d."], "values": {"filled_shells": {"Zr 4d": {"electrons_per_atom": 3.1, "centre_eV": -2.67, "lower_mark_eV": -5.7, "upper_mark_eV": -0.5}, "Ir 5d": {"electrons_per_atom": 8.0, "centre_eV": -3.21, "lower_mark_eV": -4.6, "upper_mark_eV": -1.6}, "Cu 3d": {"electrons_per_atom": 9.7, "centre_eV": -3.6, "lower_mark_eV": -4.4, "upper_mark_eV": -2.8}, "Zn 3d": {"electrons_per_atom": 9.9, "centre_eV": -7.23, "lower_mark_eV": -7.4, "upper_mark_eV": -6.9}, "Ga 4s": {"electrons_per_atom": 1.2, "centre_eV": -6.9, "lower_mark_eV": -9.0, "upper_mark_eV": -2.2}, "Ga 4p": {"electrons_per_atom": 2.5, "centre_eV": -3.1, "lower_mark_eV": -6.5, "upper_mark_eV": -0.5}}, "states_at_the_fermi_level_per_eV_per_atom": 0.48, "mean_states_per_eV_per_atom_in_ranges_from_the_fermi_level": {"−1.5 to 0 eV": 0.56, "−0.3 to 0 eV": 0.47, "0 to 0.3 eV": 0.31, "0 to 1.5 eV": 0.44}, "shares_at_the_fermi_level_percent": {"Zr 4d": 41, "Ir 5d": 25, "Ga 4p": 16, "Cu 3d": 2, "Ga 4s": 2, "the rest": 14}, "states_at_the_fermi_level_per_eV_per_atom_of_its_element": {"Zr 4d": 0.6, "Ir 5d": 0.54, "Cu 3d": 0.086, "Zn 3d": 0.009, "Ga 4s": 0.041, "Ga 4p": 0.35}}, "structure": {"cell": {"a": 3.317, "b": 12.576, "c": 7.245}, "sites": [["Zr", "2a", 0, 0, 0], ["Zr", "4d", 0, 0.1971, 0.3958], ["Ir", "4e", 0.5, 0.1678, 0.0957], ["Cu", "2a", 0, 0, 0.5991], ["Zn", "2b", 0.5, 0, 0.3349], ["Ga", "4e", 0.5, 0.1309, 0.7274]], "relaxed_in": "r²SCAN", "starting_structure": "a calculated one from the Open Quantum Materials Database"}, "ground_state": {"method": "r²SCAN", "program": "our DFT code", "energy_above_hull_meV_per_atom": 5, "magnetic_order": "none"}, "notes_on_the_results": {"notes": ["Within 1.5 eV of the Fermi level the density of states, per eV and atom and averaged over about 0.1 eV, is highest (0.79) at +1.30 eV. Within 1.5 eV of the Fermi level it is lowest (0.21) at +0.35 eV."]}, "run_times": {"this_property": ["Our DFT code, r²SCAN single point with density of states (9 atoms, 396 k-points, 2,420-point k-mesh for the density of states): 41 s on 16 vCPUs (AMD EPYC)."]}}